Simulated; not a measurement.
{"property": "migration barrier of a dopant or an impurity", "host": "Ge", "host_structure": "diamond-cubic", "guest": "Be", "defect": "interstitial Be", "charge": 2, "unpaired_electrons": 0, "choice_of_charge": "Only this charge was tried. It needn't be the stable one at a given Fermi level.", "definition": "The highest point of the lowest path that was found on which the guest can travel without end in at least one direction, counted from the defect's lowest form (a form is a relaxed local minimum), at a fixed charge and spin. As for diffusion in equilibrium, the path needn't pass through that form, though a guest that starts there has to get out of it first. The guest may take a host atom's site while that atom stays beside it (within 3.3 Å for the lowest form, unless the path has a lower one, and about 4.7 Å on the way, or 0.3 Å more in the larger cell). It leaves out the energy to form the defect, and any trapping at others.", "method": "Plane-wave PAW DFT in our DFT code, on the host's r²SCAN lattice, with the supercell fixed and all atoms free. Forms were relaxed from many starts and joined by climbing-image elastic bands, in r²SCAN at 420 eV, in 64 sites with 2×2×2 k-points. The search then went on from its low forms and hops in 216 sites with one mean-value k-point. In all it took 39 relaxations and 13 bands in r²SCAN. r²SCAN's barrier is from single points on the deciding structures, at 520 eV with 2×2×2 k-points. HSE06's adds to each of those the change from r²SCAN to HSE06 in the 64-site cell, where both relaxed the forms and the bands. HSE06 had no search of its own. The barrier has no spin polarisation. Single points at 420 eV, with the searches' k-points, then tested the lowest form and the highest saddle against r²SCAN's triplet and, if that lay under 2.5 eV above, against a start with opposite spins. Warnings about magnetism can come from those. A charged cell has a uniform background, and no correction, which would nearly cancel in a barrier. There is no zero-point, thermal, spin–orbit or added dispersion term.", "known_errors": "Against measured barriers of interstitials, r²SCAN missed 13 in covalent semiconductors, mostly silicon, by 0.11 eV on average (at worst 0.75 too low); 5 of H, Li and He in TiO₂, SnO₂ and In₂O₃ by 0.42 eV on average (at worst 1.15 too low); and 10 loosely measured ones, most in nitrides, by 0.43 eV on average (at worst 1.15 too low). HSE06 did about as well. None was of a halogen or in HfO₂, ZrO₂ or Al₂O₃, and a measured barrier can include trapping or be along a harder direction. The search can miss a lower form or path. A second one, with other random starts and twice the effort, moved 3 of 97 barriers by over 0.1 eV. VASP, on the same structures, came within 0.02 eV of 18 r²SCAN barriers of closed-shell defects in hosts with a gap, on average, and 0.11 at worst.", "migration_barrier_eV": {"r2SCAN": 0.13, "HSE06": 0.1}, "r2SCAN_barrier_is_for_travel": "in all three dimensions", "directions": {"about": "These are r²SCAN's as relaxed, and those by extent count from form A. Directions and planes are in the conventional cell, and stand for their equivalents, which together may span more dimensions than one path does. All but the lowest had a lighter search, and so are upper bounds.", "r2SCAN_barriers_by_extent_of_travel_eV": {"in all three dimensions": 0.13}}, "path": {"about": "Structures and energies here are r²SCAN's as relaxed, before the final single points, and energies count from form A. A letter stands for all of a form's copies by symmetry, and a hop may be taken either way. Up to five of the lowest forms are listed, with those on the path. Other atoms than those named may lie well off their sites.", "forms": {"A": {"r2SCAN_energy_eV": 0.0, "is": "Be between the sites. Nearest to the guest are 6 Ge at 2.42 Å."}}, "hops": [{"hop": 1, "between": ["A", "A"], "largest_moves": "Be by 2.0 Å", "r2SCAN_energies_along_it_eV": [0.02, 0.08, 0.13, 0.13, 0.07, 0.02], "is_the_highest": true}], "a_sequence_of_hops_that_repeats": [1], "at_the_highest_saddle": "Nearest to the guest are 7 Ge at 2.43 to 2.78 Å and 3 Ge at 2.98 to 3.03 Å."}, "r2SCAN_as_relaxed_by_sites_in_the_supercell_eV": {"64": 0.14, "216": 0.13, "64, for the larger cell's form and saddle": 0.14}, "structures": {"about": "The cells are the host's r²SCAN ones. The atoms are those within 4.5 Å of the guest, in Å from it, as r²SCAN relaxed them. The saddle needn't lie beside the lowest form.", "space_group": "Fd-3m (227)", "conventional_cell_ang": [[5.675, 0.0, 0.0], [0.0, 5.675, 0.0], [0.0, 0.0, 5.675]], "supercell_ang": [[0.0, -17.025, 0.0], [-17.025, 0.0, 0.0], [0.0, 0.0, -17.025]], "lowest_form": ["Be 0.00 0.00 0.00", "Ge -0.71 0.71 2.20", "Ge 2.20 0.71 -0.71", "Ge 0.71 -0.71 -2.20", "Ge -2.20 -0.71 0.71", "Ge -0.71 -2.20 -0.71", "Ge 0.71 2.20 0.71", "Ge -2.15 2.15 -2.15", "Ge 2.15 -2.15 2.15", "Ge -0.74 3.58 -0.74", "Ge 0.74 -0.74 3.58", "Ge -3.58 0.74 -0.74", "Ge 0.74 -3.58 0.74", "Ge 3.58 -0.74 0.74", "Ge -0.74 0.74 -3.58"], "highest_saddle": ["Be 0.00 0.00 0.00", "Ge 1.29 -1.56 -1.35", "Ge 1.29 1.35 1.56", "Ge -1.61 1.34 -1.33", "Ge -1.57 -1.52 1.52", "Ge 2.72 -0.10 0.10", "Ge -0.15 -0.10 -2.77", "Ge -0.15 2.77 0.10", "Ge -0.15 -2.97 0.10", "Ge -0.15 -0.10 2.97", "Ge -3.03 -0.10 0.10"]}, "warnings_in_any_run_including_those_set_aside": {"cutoff_below_recommended": "The cutoff of 420 eV is below the recommended 500 eV.", "barrier_in_doubt": "The path is highest at an end point, so it has no barrier, to the accuracy of force_tolerance.", "neb_end_point": "The last end point has a residual force of 0.0536 eV/Å, so the barrier from this end point is underestimated.", "lost_moment": "An atom or the cell lost its initial magnetic moment."}, "run_times": ["a first look at one charge, with several r²SCAN relaxations side by side, in our DFT code (65 atoms): 459 s on 16 vCPUs (AMD EPYC).", "a stretch of the search, which is many r²SCAN relaxations and elastic bands, in our DFT code, 2 runs (65 atoms): 670 to 6,268 s each on 16 vCPUs (AMD EPYC).", "r²SCAN single point, in our DFT code, 2 runs (65 atoms): 64 to 123 s each on 16 vCPUs (AMD EPYC).", "a stretch of the search, which is many r²SCAN relaxations and elastic bands, in our DFT code (217 atoms): 2,423 s on 32 vCPUs (AMD EPYC).", "r²SCAN single point, at the higher cutoff and on the finer mesh, in our DFT code, 2 runs (217 atoms): 472 to 498 s each on 16 vCPUs (AMD EPYC).", "relaxations in r²SCAN and then in HSE06, in our DFT code (65 atoms): 271 s on 16 vCPUs (AMD EPYC).", "elastic bands in r²SCAN and then in HSE06, with their ends' relaxations, in our DFT code (65 atoms): 1,569 s on 16 vCPUs (AMD EPYC).", "HSE06 single point, in our DFT code (65 atoms): 245 s on 16 vCPUs (AMD EPYC).", "r²SCAN single points that test a closed shell against spin-polarised states, in our DFT code (217 atoms): 807 s on 32 vCPUs (AMD EPYC).", "r²SCAN and HSE06 single points that test a closed shell against spin-polarised states, in our DFT code, 2 runs (65 atoms): 1,880 to 1,964 s each on 16 vCPUs (AMD EPYC)."]}